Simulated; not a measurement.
{"formula": "AgBi2S4", "space_group": "Fd-3m", "property": "band gap", "method": {"name": "HSE06, without phonons or spin–orbit coupling, but for the values that name the coupling", "program": "dft", "known_error": "In our tests HSE06 closed several narrow gaps, of up to 0.3 eV, and an optical one of 0.75 eV. A zero can also be false where the real crystal has a lower symmetry."}, "notes": ["The calculation keeps the crystal's symmetry, so it could miss a gap that needs orbitals or charges to order, or atoms to pair."], "structure": {"origin_choice": 2, "cell": {"a": 11.255}, "sites": [["Ag", "8a", 0.125, 0.125, 0.125], ["Bi", "16d", 0.5, 0.5, 0.5], ["S", "32e", 0.252, 0.252, 0.252]], "relaxed_in": "r²SCAN+rVV10", "starting_structure": "a calculated one from the Alexandria database"}, "values": {"band_gap_eV": 0.0, "band_gap_with_spin_orbit_eV": 0.0}, "ground_state": {"method": "r²SCAN+rVV10", "program": "dft", "energy_above_hull_meV_per_atom": 101, "band_gap_eV": 0.0, "band_gap_with_spin_orbit_eV": 0.0, "magnetic_order": "none"}, "notes_on_the_results": {"notes": ["When HSE06 is made self-consistent with spin–orbit coupling, there is still no gap."]}, "run_times": {"this_property": ["HSE06 single point with band energies (14 atoms, 4×4×4 k-mesh, bands at 4 k-points): 45 s on 16 vCPUs (Intel Xeon).", "HSE06 single point (14 atoms, 4×4×4 k-mesh): 51 s on 16 vCPUs (Intel Xeon).", "r²SCAN+SOC single point with band energies (14 atoms, 5×5×5 k-mesh, with a search for the band edges over many further k-points): 40 s on 16 vCPUs (Intel Xeon).", "HSE06+SOC single point with band energies (14 atoms, 4×4×4 k-mesh, bands at 2 k-points): 3.8 min on 32 vCPUs (Intel Xeon).", "r²SCAN single point, 2 runs (14 atoms): 8 s (3×3×3 k-mesh) and 32 s (7×7×7 k-mesh) on 4 vCPUs (Intel Xeon).", "r²SCAN single point with band energies (14 atoms, 5×5×5 k-mesh, bands at 47 k-points): 11 s on 16 vCPUs (Intel Xeon).", "Together these used 2.7 vCPU-hours."]}}